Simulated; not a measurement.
{"formula": "PtCrO4", "space_group": "I4_1md", "property": "Bader charges", "method": {"name": "r²SCAN, with Bader's analysis of the density", "program": "our DFT code", "known_error": "In our tests on over 100 crystals, our DFT code's and VASP's mean charges of an element differed by 0.01 e in the median, and by about 0.3 e at most, in perchlorates, where our DFT code's match a calculation with all the electrons."}, "notes": ["Sites are numbered by element in the order of the structure's list, and are given only where an element's atoms differ by 0.05 e or more.", "A Bader charge is not an oxidation state: in a salt it's usually smaller, and in an alloy it also counts how the atoms share the space.", "Our own script averages the atoms' charges, and gives any maximum of the density on a bond between two like atoms of a non-metal or metalloid to those atoms.", "Electrons between the atoms, as in an electride, count as an atom's unless the density has a maximum there.", "The values leave out spin–orbit coupling.", "The remaining notes are on the crystal's structure and ground state.", "Without a U, r²SCAN can turn an insulating oxide or halide with moments into a metal.", "r²SCAN can give a metal moments that are too large, or that the real one lacks, and can choose the wrong order."], "structure": {"cell": {"a": 6.335, "c": 6.086}, "sites": [["Pt", "4a", 0, 0, 0], ["Cr", "4a", 0, 0, 0.4927], ["O", "8b", 0, 0.3031, 0.5043], ["O", "8b", 0, 0.3096, 0.99]], "relaxed_in": "r²SCAN", "starting_structure": "a calculated one, made by putting other elements into a structure from the Materials Project or the Crystallography Open Database and relaxing it with the learned potential PET-OMat"}, "values": {"mean_charges_e": {"Pt": 1.79, "Cr": 2.05, "O": -0.96}, "charges_of_unlike_sites_e": {"O1": -0.99, "O2": -0.93}, "mean_basin_volumes_Å3": {"Pt": 11.9, "Cr": 7.0, "O": 10.5}}, "ground_state": {"method": "r²SCAN", "program": "our DFT code", "energy_above_hull_meV_per_atom": 0, "magnetic_order": "ferromagnetic"}, "run_times": {"this_property": ["Our DFT code, r²SCAN single point with Bader charges (12 atoms, 768 k-points, spin-polarised): 28 s on 16 vCPUs (AMD EPYC)."]}}